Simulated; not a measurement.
{"formula": "Pd4AuBi2", "space_group": "C2/m", "property": "Bader charges", "method": {"name": "r²SCAN, with Bader's analysis of the density", "program": "our DFT code", "known_error": "In our tests on over 100 crystals, our DFT code's and VASP's mean charges of an element differed by 0.01 e in the median, and by about 0.3 e at most, in perchlorates, where our DFT code's match a calculation with all the electrons."}, "notes": ["Sites are numbered by element in the order of the structure's list, and are given only where an element's atoms differ by 0.05 e or more.", "A Bader charge is not an oxidation state: in a salt it's usually smaller, and in an alloy it also counts how the atoms share the space.", "Our own script averages the atoms' charges, and gives any maximum of the density on a bond between two like atoms of a non-metal or metalloid to those atoms.", "Electrons between the atoms, as in an electride, count as an atom's unless the density has a maximum there.", "The values leave out spin–orbit coupling."], "structure": {"cell": {"a": 14.279, "b": 6.17, "c": 6.777, "beta": 117.71}, "sites": [["Pd", "4g", 0, 0.2428, 0], ["Pd", "4i", 0.1282, 0, 0.849], ["Pd", "8j", 0.2326, 0.2419, 0.2596], ["Au", "4i", 0.3927, 0, 0.6094], ["Bi", "4i", 0.1019, 0, 0.4032], ["Bi", "4i", 0.3672, 0, 0.1312]], "relaxed_in": "r²SCAN", "starting_structure": "a calculated one, made by putting other elements into a structure from the Materials Project or the Crystallography Open Database and relaxing it with the learned potential PET-OMat"}, "values": {"mean_charges_e": {"Pd": -0.21, "Au": -0.35, "Bi": 0.6}, "charges_of_unlike_sites_e": {"Pd1": -0.18, "Pd2": -0.27, "Pd3": -0.2}, "mean_basin_volumes_Å3": {"Pd": 17.1, "Au": 21.2, "Bi": 21.3}}, "ground_state": {"method": "r²SCAN", "program": "our DFT code", "energy_above_hull_meV_per_atom": 23, "magnetic_order": "none"}, "run_times": {"this_property": ["Our DFT code, r²SCAN single point with Bader charges (14 atoms, 320 k-points): 17 s on 16 vCPUs (AMD EPYC)."]}}